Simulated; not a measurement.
{"formula": "GeSiS4", "space_group": "I-4", "property": "surface energy and band edges", "of": {"face": "(1 0 1)", "terminations": ["S, with Ge at 0.45 Å beneath it as cut", "S, with S at 1.23 Å and Si at 1.72 Å beneath it as cut"]}, "method": {"name": "r²SCAN on a slab", "program": "dft"}, "notes": ["The cut breaks 3.4 Ge–S (2.23 Å) bonds per nm², for the two new faces together.", "The slab's two sides differ, so its energy and stress are their means, and any pair of numbers is in the order of the terminations.", "The slab is bare and stoichiometric. A learned potential (PET-OMat) chose its cut.", "The remaining notes are on the crystal's structure and ground state.", "The gap in r²SCAN is typically 20 to 30% too narrow, by our tests."], "caution": "Some of these results are doubtful; see the notes after them.", "values": {"mean_surface_energy_J_per_m2": null, "ionisation_energy_eV": null, "electron_affinity_eV": null}, "structure": {"cell": {"a": 5.616, "c": 8.853}, "sites": [["Ge", "2a", 0, 0, 0], ["Si", "2c", 0, 0.5, 0.25], ["S", "8g", 0.223, 0.2591, 0.1288]], "relaxed_in": "r²SCAN", "starting_structure": "a calculated one from the Alexandria database", "slab": {"atoms": 60, "thickness_A": 23.7, "surface_cell": {"a": 5.95, "b": 9.92, "gamma": 93.7}}}, "ground_state": {"method": "r²SCAN", "program": "dft", "energy_above_hull_meV_per_atom": 9, "magnetic_order": "none"}, "notes_on_the_results": {"notes": ["As cut, the slab has an electric field inside, from a polar cut or from charge that passes between its sides, and it wasn't relaxed. Another termination of this face needn't have one. Such a field tilts a slab's levels, and makes its energy depend on its thickness. So its figures are unreliable, and none is given as a value."], "on_the_method": {"known_error": "None applies, since it gives no value."}}, "run_times": {"this_property": ["The learned potential PET-OMat, first guess at the structure, which DFT may not use (6 atoms): 8 s on 4 vCPUs (AMD EPYC).", "The learned potential PET-OMat, screening and relaxations of candidate slabs, 3 runs (at most 128 atoms): from 57 s (1 face) to 3.3 min (13 faces) on 16 vCPUs, summing to 5.4 min.", "r²SCAN single point, 17 runs: from 11 s (48 atoms, 4 k-points, cell with vacuum) to 2.9 min (60 atoms, 60 k-points, cell with vacuum) on 16 vCPUs (AMD EPYC), summing to 13 min.", "r²SCAN single point, 8 runs: from 7 s (6 atoms, 112 k-points) to 50 s (48 atoms, 9 k-points, cell with vacuum) on 4 vCPUs, summing to 2.8 min.", "r²SCAN relaxation in a fixed cell, 2 runs (cell with vacuum): 56 s (24 atoms, 9 k-points, 9 steps) and 2.6 min (48 atoms, 6 k-points, 7 steps) on 4 vCPUs (Intel Xeon).", "r²SCAN relaxation in a fixed cell, 6 runs (cell with vacuum): from 26 s (36 atoms, 9 k-points, 4 steps) to 75 s (72 atoms, 9 k-points, 8 steps) on 16 vCPUs (AMD EPYC), summing to 4.9 min.", "r²SCAN single point with band energies, 4 runs (cell with vacuum): from 61 s (36 atoms, 16 k-points, bands at 38 k-points) to 92 s (60 atoms, 15 k-points, bands at 22 k-points) on 16 vCPUs (AMD EPYC), summing to 5.3 min.", "r²SCAN single point with band energies (6 atoms, 4×4×4 k-mesh, bands at 1 k-point): 5 s on 4 vCPUs (AMD EPYC).", "HSE06 single point with band energies (6 atoms, 4×4×4 k-mesh, bands at 2 k-points): 12 s on 16 vCPUs (Intel Xeon).", "HSE06 single point, 4 runs (cell with vacuum): from 3.6 min (24 atoms, 9 k-points) to 17 min (48 atoms, 4 k-points) on 16 vCPUs (AMD EPYC), summing to 32 min.", "Together these used 17 vCPU-hours.", "These runs were for 5 cuts of its faces together."]}}